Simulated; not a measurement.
{"property": "capture of carriers at a defect's level", "host": "α-Al₂O₃", "formula": "Al2O3", "space_group": "R-3c", "defect": "Ga on a site of Al next to N on a site of O", "symbol": "Ga_Al–N_O", "level": "(0/-1)", "series": ["Capture at the levels of Ga_Al–N_O in α-Al₂O₃", "Capture at the (0/-1) level of Ga_Al in α-Al₂O₃, alone and with a neighbouring defect", "Capture at the (0/-1) level of N_O in α-Al₂O₃, alone and with a neighbouring defect"], "method": "Every value is calculated by DFT, and not measured, in our plane-wave PAW DFT code. Each is under its method's name: the screened hybrid HSE06; DD-r²SCAN, which is r²SCAN with a share of 1/ε∞ = 0.322 of unscreened exact exchange; the middle-range hybrid HISS; or plain r²SCAN, whose gap is too narrow. The cell has 190 sites, on r²SCAN's lattice, with one mean-value k-point and smooth cutoffs centred on 510 eV (HSE06 and HISS) and 540 eV (DD-r²SCAN and r²SCAN). Each charge's start came from a search of many sites, shapes and spins in r²SCAN and HSE06, on an earlier build. HSE06 relaxed those starts. To find two states that a downhill path joins, one charge's structure is then given the other charge and relaxed. Each method relaxed both states at those spins, and followed each along the line through the minima, with closed shells kept unpolarised. Lower electronic states were searched for at both minima's structures, and not at the other points. The points take a looser SCF tolerance than the default, which moved a test's energy by under 0.2 meV. Where the carrier leaves its orbital on the defect, the difference of the two curves is extended as a straight line. Levels have Kumagai and Oba's correction (Phys. Rev. B 89, 195205), and count from that method's own band edges. The ions beyond the cell are added, as a second vibration that a point charge displaces, to the relaxation energies, Huang–Rhys factors, light, barriers and cross-sections. Cross-sections follow Alkauskas, Yan and Van de Walle (Phys. Rev. B 90, 075202), on each method's anharmonic curves. All take HSE06's electron–phonon coupling with the bands within 26 meV of the edge, uncorrected for the cell's charge, and a point charge's Sommerfeld factor at HSE06's harmonic mean mass. That analysis is by our own code. There is no spin–orbit coupling, dispersion term, vibrational entropy or narrowing of the gap by vibrations.", "lab_check": {"result": "This kind missed most of the marks that were set before it was compared with measurements. Only its levels passed. The figures are HSE06's, mostly for Si, Ge and GaN, and no gate oxide or silicon nitride was checked.", "levels": "Passed in HSE06 and DD-r²SCAN, and missed in the other two. 55 of 57 were found, and missed by 0.13 eV on average (10% of the gap), and by up to 0.67. DD-r²SCAN's missed by 0.13, HISS's by 0.18 and r²SCAN's by 0.28. Differences within a host missed by 0.14 eV, which is 90% of their mean size, though those over 0.2 eV had the right sign in 93% of pairs. The only three in oxides (Ga₂O₃ and ZnO) were all about 0.4 eV too shallow (34 to 71% of their depth). HSE06's gaps of GaN and AlN are 8% too narrow, and the other hybrids' 5 to 16% too wide. Oxides' gaps may be further off.", "relaxation_energies": "Missed. 20 were too large by 0.17 eV on average (53% of the measured mean), as an offset and not a factor, and the other hybrids' were larger still. In GaN about 0.07 eV of that comes from how the measured ones are defined. Changes within a host were good to 28%, and those over 0.1 eV had the right sign in 96% of pairs. Ten phonon energies were 37% too low, largely as they leave out the ions beyond the cell.", "light": "Missed. All 16 energies were too low, by 0.45 eV on average (17%; DD-r²SCAN's missed by 12% and HISS's by 11%) and by up to 1.3 in ZnO, though changes over 0.2 eV within a host all had the right sign. Ten widths in GaN were within 11% on average, but their order was unreliable.", "cross_sections": "Missed badly. 30 of 44 got a value. The 16 that release under three times their relaxation energy were off by a median factor of 10, and by up to 10⁵. The other 14 were off by a median factor of about 6,000, and by up to 10¹⁰ or more, nearly all too low, as were all 7 at attractive centres.", "barriers": "Missed. The cross-sections' own had a value for only 11, which missed by 0.02 eV on average, or as much as their size. Of the 16 classical barriers on the curves, 8 were under 0.1 eV, and the rest were 0.12 to 2.3 eV. So a high barrier or a small cross-section here doesn't show that the real capture is slow."}, "known_error": "A random sample, of 69 levels of 25 defects, was repeated in HSE06 in a cell about twice as large, at one k-point. In gaps over 2 eV the levels moved by 0.3% of the gap on average, the relaxation energies by 1.5% of their mean and the barriers by 5% of theirs. In narrower gaps those were 1.3%, 7% and 27%, the last mostly in a few cases. Cross-sections typically moved under twofold, but at worst by over 10⁵ (in Ge). By the later, fuller set of those repeats, about one in nine distances between the minima, and one in seven Huang–Rhys factors, moved by 10% or more. Searching 26 crossings in all coordinates changed their barriers by about 20% of their mean, and lowered 5 by over 0.1 eV. In a small cell, VASP's HSE06 repeated 172 sums of the two relaxation energies to 0.3% of their mean in the wider gaps, and to 0.5% in the narrower. In one more it ended in another electronic state, and was 55% higher. A barrier that rests on an extended curve is rough. Searching 61 defects again, with three times the random moves, found a lower state at 7 of their 183 stable charges (4%).", "definitions": "Q is the mass-weighted distance along the straight line from the higher charge's minimum (x = 0) to the lower's (x = 1). A charge's relaxation energy is its energy at the other's structure above its own minimum. Its phonon energy is from the cell's curvature along Q about that minimum, and its Huang–Rhys factor counts the phonons in its relaxation. A barrier on the curves is the least classical energy at which the two states meet, with the carrier at its band's edge. Tunnelling or a crossing off the line can make a real activation energy far lower, and a repulsive centre's field adds to it. Marcus's is (released − λ)²/4λ, for the mean relaxation energy λ, where the two are within twofold. A capture is inverted if it releases more than the final charge's relaxation energy. Light's energies are vertical ones, between the level and that band's edge. They're given where they lie in the gap and both charges keep the carrier on the defect, and don't show that it glows. A width is at half height, for a Gaussian. It takes one vibration along the line for all those in the cell, and so is narrower than they would give wherever soft and stiff ones both take part. A cross-section is for direct capture by many phonons alone, into one final structure, and is the coefficient over √(3kT/m), with the density-of-states mass. It leaves out capture through excited or hydrogen-like states, other vibrations, Auger capture and light, so a real one can be far larger. The carrier is taken to be in its band, though many oxides trap holes by themselves. A host's atom between the sites, with an empty site beside it, has sometimes just swung aside by about 1 Å, with its bonds whole. A small v is a vacancy.", "band_gap_eV": {"HSE06": 8.11, "DD-r²SCAN": 10.15, "HISS": 9.45, "r²SCAN": 7.15}, "level_above_valence_band_eV": {"HSE06": 2.71, "DD-r²SCAN": 3.89, "HISS": 3.38, "r²SCAN": 2.0}, "distance_between_the_minima_u½Å": {"HSE06": 1.7, "DD-r²SCAN": 1.75, "HISS": 1.77, "r²SCAN": 1.65}, "longest_move_of_an_atom_Å": {"HSE06": 0.13, "DD-r²SCAN": 0.13, "HISS": 0.14, "r²SCAN": 0.12}, "part_of_each_relaxation_energy_from_ions_beyond_the_cell_eV": 0.39, "states": [{"charge": 0, "net_spin_μB": 1, "structure_in_HSE06": "One Ga lies on a 6-fold site of Al, with 1 N at 1.90 Å and 5 O at 1.90 to 2.09 Å. One N lies on a 4-fold site of O, with 3 Al at 1.89 to 2.03 Å and 1 Ga at 1.90 Å. Those two atoms are 1.90 Å apart.", "relaxation_energy_eV": {"HSE06": 1.42, "DD-r²SCAN": 1.54, "HISS": 1.55, "r²SCAN": 1.31}, "phonon_energy_meV": {"HSE06": 54, "DD-r²SCAN": 55, "HISS": 55, "r²SCAN": 54}, "Huang_Rhys_factor": {"HSE06": 22.0, "DD-r²SCAN": 24.0, "HISS": 25.0, "r²SCAN": 21.0}}, {"charge": -1, "net_spin_μB": 0, "structure_in_HSE06": "One Ga lies on a 6-fold site of Al, with 1 N at 1.83 Å and 5 O at 1.91 to 2.13 Å. One N lies on a 4-fold site of O, with 3 Al at 1.82 to 1.89 Å and 1 Ga at 1.83 Å. Those two atoms are 1.83 Å apart.", "relaxation_energy_eV": {"HSE06": 1.48, "DD-r²SCAN": 1.58, "HISS": 1.59, "r²SCAN": 1.42}, "phonon_energy_meV": {"HSE06": 57, "DD-r²SCAN": 58, "HISS": 58, "r²SCAN": 58}, "Huang_Rhys_factor": {"HSE06": 23.0, "DD-r²SCAN": 24.0, "HISS": 24.0, "r²SCAN": 22.0}}], "electron_capture": {"reaction": "Ga_Al–N_O(0) + e⁻ → Ga_Al–N_O(-1)", "centre": "neutral", "energy_released_eV": {"HSE06": 5.41, "DD-r²SCAN": 6.26, "HISS": 6.06, "r²SCAN": 5.15}, "barrier_on_the_curves_eV": {"HSE06": "over 2.5", "DD-r²SCAN": "over 2.5", "HISS": "over 2.5", "r²SCAN": 2.43}, "Marcus's_barrier_eV": {"HSE06": "over 2.5", "DD-r²SCAN": "over 2.5", "HISS": "over 2.5", "r²SCAN": "over 2.5"}, "emitted_light_eV": {"HSE06": 3.92, "DD-r²SCAN": 4.68, "HISS": 4.48, "r²SCAN": 3.73}, "its_width_at_0_K_eV": {"HSE06": 0.76, "DD-r²SCAN": 0.78, "HISS": 0.78, "r²SCAN": 0.75}, "absorbed_light_that_frees_the_carrier_eV": {"HSE06": 6.82, "DD-r²SCAN": 7.8, "HISS": 7.61, "r²SCAN": 6.46}, "doubts_on_the_cross_section": "In HSE06 the capture releases over three times its relaxation energy, where one vibration gives far too little, and other routes usually take over.", "direct_multiphonon_cross_section_at_300_K_cm²": {"HSE06": "under 1e-24", "DD-r²SCAN": "under 1e-24", "HISS": "under 1e-24", "r²SCAN": "under 1e-24"}, "in_HSE06": {"coupling_eV_per_u½Å": 0.014, "coupling_taken_at": "Ga_Al–N_O(-1)", "Sommerfeld_factor_at_300_K": 1.0}}, "hole_capture": {"reaction": "Ga_Al–N_O(-1) + h⁺ → Ga_Al–N_O(0)", "centre": "attractive", "energy_released_eV": {"HSE06": 2.71, "DD-r²SCAN": 3.89, "HISS": 3.38, "r²SCAN": 2.0}, "barrier_rests_on_an_extended_curve_in": "HSE06, DD-r²SCAN and r²SCAN", "barrier_on_the_curves_eV": {"HSE06": 0.35, "DD-r²SCAN": 1.03, "HISS": 0.6, "r²SCAN": 0.11}, "Marcus's_barrier_eV": {"HSE06": 0.27, "DD-r²SCAN": 0.87, "HISS": 0.52, "r²SCAN": 0.07}, "emitted_light_eV": {"HSE06": 1.29, "DD-r²SCAN": 2.35, "HISS": 1.83, "r²SCAN": 0.69}, "its_width_at_0_K_eV": {"HSE06": 0.73, "DD-r²SCAN": 0.76, "HISS": 0.77}, "absorbed_light_that_frees_the_carrier_eV": {"HSE06": 4.19, "DD-r²SCAN": 5.47, "HISS": 4.97, "r²SCAN": 3.42}, "doubts_on_the_cross_section": "With the coupling at Ga_Al–N_O(-1) instead, HSE06 gives 3.6e-17 cm². An attractive centre often captures much faster through its hydrogen-like states. A value over 2.0e-14 cm² passes what s-wave scattering allows at 300 K, so it only shows that the capture is very fast.", "direct_multiphonon_cross_section_at_300_K_cm²": {"HSE06": 5.3e-16, "DD-r²SCAN": 2e-20, "HISS": 7.2e-18, "r²SCAN": 2.9e-14}, "its_range_among_the_hybrids_in_decades": 4.4, "in_HSE06": {"coupling_eV_per_u½Å": 0.045, "coupling_taken_at": "Ga_Al–N_O(0)", "Sommerfeld_factor_at_300_K": 15.0, "coefficient_at_300_K_cm³_per_s": 4.2e-09, "cross_section_cm²": {"150 K": 6.4e-16, "450 K": 7.3e-16}, "its_activation_energy_near_300_K_eV": 0.01}}, "agreement_between_methods": {"the_level_lies": {"in the gap's lower half": "HSE06, DD-r²SCAN, HISS and r²SCAN"}, "the_lower_barrier_on_the_curves_is": {"the hole's": "HSE06, DD-r²SCAN, HISS and r²SCAN"}, "the_electron's_capture_is": {"inverted": "HSE06, DD-r²SCAN, HISS and r²SCAN"}, "the_hole's_capture_is": {"inverted": "HSE06, DD-r²SCAN, HISS and r²SCAN"}, "range_of_λ_among_the_hybrids_as_percent_of_its_mean": 8}, "atoms_in_HSE06": {"orbital_that_takes_the_carrier": "By Löwdin's projections at x = 0.5 and one k-point, which can make like atoms differ, it has 71% on N1 (mostly p), and 0% on the half of the atoms that is furthest from the defect.", "bonds_and_near_distances_that_change_most_Å_from_0_to_-1": ["Al3–N1 2.033 → 1.895", "Al2–N1 2.006 → 1.884", "O3–Ga1 2.021 → 2.131", "Al4–O6 2.017 → 1.920", "O7–Al5 2.030 → 1.934", "Al1–O8 1.910 → 1.998"], "columns": "atom | place at x = 0, in Å from the defect's middle | move to x = 1, in Å | moments at x = 0 and 1, in μB | Bader charges likewise", "nearest_atoms": ["Ga1 | 0.85 0.05 -0.41 | -0.07 -0.02 0.10 | 0.03 0.00 | 1.99 1.94", "N1 | -0.85 -0.05 0.41 | -0.05 -0.06 -0.01 | 0.70 0.00 | -1.57 -2.19", "Al1 | -1.56 1.46 1.29 | 0.01 -0.08 -0.08 | 0.03 0.00 | 2.58 2.57", "O1 | 1.61 1.59 0.41 | 0.00 0.00 0.00 | 0.00 0.00 | -1.62 -1.63", "O2 | 1.79 -1.40 0.40 | 0.02 -0.02 0.01 | 0.01 0.00 | -1.62 -1.63", "Al2 | -1.62 -1.35 1.73 | 0.08 0.04 -0.03 | 0.03 0.00 | 2.58 2.57", "O3 | 2.32 0.01 -1.80 | -0.01 0.01 0.01 | 0.00 0.00 | -1.65 -1.66", "Al3 | -1.53 -1.41 -0.94 | 0.00 0.09 0.03 | 0.03 0.00 | 2.58 2.58", "O4 | 0.12 1.33 -1.82 | -0.01 0.01 -0.01 | 0.01 0.00 | -1.66 -1.67", "O5 | 0.09 -1.27 -1.83 | 0.00 0.00 -0.01 | 0.00 0.00 | -1.67 -1.67", "O6 | -2.44 0.02 -1.73 | -0.07 0.01 -0.08 | 0.04 0.00 | -1.70 -1.73", "O7 | 0.07 -1.43 2.52 | 0.04 -0.05 0.07 | 0.04 0.00 | -1.70 -1.73", "O8 | -2.29 2.67 2.58 | 0.01 -0.01 -0.02 | 0.00 0.00 | -1.73 -1.73", "Al4 | -3.93 0.02 -3.08 | 0.00 0.01 -0.01 | 0.00 0.00 | 2.59 2.59", "Al5 | 0.83 -2.73 3.89 | 0.01 0.01 0.00 | 0.00 0.00 | 2.59 2.59"]}, "curves_in_HSE06": {"columns": "x | Q in u½Å | the cell's energy in eV above its own minimum, of Ga_Al–N_O(0) | of Ga_Al–N_O(-1). Brackets mark a point that the curve leaves out, as one charge's electrons are changing their state there or before it, and a dash one that wasn't obtained.", "points": ["-1.61 | -2.73 | 2.599 | 6.957", "-1.18 | -2.00 | 1.399 | 4.925", "-0.77 | -1.30 | 0.598 | 3.299", "-0.37 | -0.63 | 0.139 | 2.010", "0.00 | 0.00 | 0.000 | 1.087", "0.25 | 0.42 | 0.064 | 0.618", "0.50 | 0.85 | 0.256 | 0.278", "0.75 | 1.27 | 0.576 | 0.070", "1.00 | 1.70 | 1.022 | 0.000", "1.35 | 2.30 | 1.861 | 0.145", "1.72 | 2.92 | (2.892) | 0.608", "2.08 | 3.54 | – | 1.408", "2.46 | 4.18 | – | 2.610"]}, "repeats": {"HSE06_in_80_sites_at_one_k_point": {"level_above_valence_band_eV": 2.72, "distance_u½Å": 1.64, "relaxation_energies_eV": [1.43, 1.49], "barriers_eV": {"electron": "over 2.5", "hole": 0.34}, "sum_of_that_cell's_own_two_relaxation_energies_at_those_structures_eV": {"HSE06 in our DFT code": 1.865, "HSE06 in VASP 6.6.1, at 600 eV": 1.87, "the RPA on HSE06's orbitals, in our DFT code, for which one k-point is rough, above all in a narrow gap": 1.932}}, "HSE06_in_380_sites_at_one_k_point": {"level_above_valence_band_eV": 2.71, "distance_u½Å": 1.74, "relaxation_energies_eV": [1.41, 1.48], "barriers_eV": {"electron": "over 2.5", "hole": 0.36}, "cross_sections_at_300_K_cm²": {"electron": "under 1e-24", "hole": 4.8e-16}}}, "host_crystal": {"primitive_cell_Å": ["-4.7596 0.0000 0.0000", "2.3798 -4.1219 0.0000", "-2.3798 1.3740 4.3321"], "supercell_matrix": [[-2, -3, -1], [0, 2, -1], [3, 0, -1]], "nearest_image_Å": 12.7, "means_over_directions_in_r²SCAN": {"optical_permittivity": 3.1, "static_permittivity": 10.1, "mean_longitudinal_optical_phonon_meV": 108}, "masses_of_one_band_and_valley_in_HSE06": {"electron": {"density_of_states": 0.38, "harmonic_mean": 0.38}, "hole": {"density_of_states": 2.1, "harmonic_mean": 0.9}}}, "run_times": ["HSE06 relaxation and search for lower electronic states in our DFT code, 3 runs (190 atoms): 24 to 29 s each on one H100.", "HSE06 in our DFT code: both charges' relaxations, the points of both curves, and the searches for lower electronic states, 3 runs (80 to 380 atoms): 73 to 383 s each on one H100.", "HSE06 relaxation of the perfect supercell, and band edges in the primitive cell, in our DFT code, 3 runs (80 to 380 atoms): 9 to 22 s each on one H200.", "HSE06 electron–phonon couplings with the band edges in our DFT code, 2 runs (190 to 380 atoms): 112 to 370 s each on one H100.", "DD-r²SCAN in our DFT code: both charges' relaxations, the points of both curves, and the searches for lower electronic states (190 atoms): 211 s on one H100.", "DD-r²SCAN relaxation of the perfect supercell, and band edges in the primitive cell, in our DFT code (190 atoms): 14 s on one H200.", "HISS in our DFT code: both charges' relaxations, the points of both curves, and the searches for lower electronic states (190 atoms): 222 s on one H100.", "HISS relaxation of the perfect supercell, and band edges in the primitive cell, in our DFT code (190 atoms): 28 s on one H200.", "r²SCAN in our DFT code: both charges' relaxations, the points of both curves, and the searches for lower electronic states (190 atoms): 583 s on 32 vCPUs (AMD EPYC 9755).", "r²SCAN relaxation of the perfect supercell, and band edges in the primitive cell, in our DFT code (190 atoms): 12 s on 32 vCPUs (AMD EPYC).", "two points in the RPA on HSE06's orbitals in our DFT code, in the small cell, 2 runs (80 atoms): 86 to 123 s each on one H100."]}